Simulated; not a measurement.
{"formula": "Ba2SrCr2O8", "space_group": "P1", "property": "band gap and magnetic moments under pressure", "method": {"name": "r²SCAN+U (U = 1 eV on Cr), from cells of slightly less and more volume with the shape and atoms relaxed, at 0 K", "program": "dft", "known_error": "In our tests of r²SCAN on nine mostly stiff crystals without moments, the gap's dE/d ln V was on average 1.0 eV from the measured one and its dE/dP 7 meV per GPa, though a soft crystal's error per GPa can be many times that, and those tests say nothing of a magnet's slopes."}, "notes": ["The remaining notes are on the crystal's structure and ground state.", "r²SCAN+U can choose the wrong magnetic order, or give one to a crystal that really has none.", "With a U, an order of the d orbitals can distort a crystal far more than it really does."], "caution": "Some of these results are doubtful; see the notes after them.", "values": {"gap_slope_with_pressure_meV_per_GPa": -4.5, "gap_slope_with_log_volume_eV": 0.36, "least_direct_gap_slope_with_log_volume_eV": 0.2, "log_moment_slope_with_log_volume": 0.14, "hydrostatic_bulk_modulus_GPa": 78.7}, "structure": {"cell": {"a": 5.683, "b": 5.692, "c": 7.711, "alpha": 68.42, "beta": 68.71, "gamma": 60.28}, "sites": [["Ba", "1a", 0, 0, 0], ["Ba", "1a", 0.2246, 0.197, 0.3861], ["Sr", "1a", 0.409, 0.4112, 0.7709], ["Cr", "1a", 0.6116, 0.6117, 0.164], ["Cr", "1a", 0.7955, 0.7971, 0.6108], ["O", "1a", 0.4494, 0.9774, 0.6959], ["O", "1a", 0.4743, 0.4846, 0.0744], ["O", "1a", 0.4918, 0.9637, 0.076], ["O", "1a", 0.5023, 0.5382, 0.4042], ["O", "1a", 0.8427, 0.8922, 0.3717], ["O", "1a", 0.8859, 0.4478, 0.6887], ["O", "1a", 0.9622, 0.4737, 0.0801], ["O", "1a", 0.9832, 0.8762, 0.6916]], "relaxed_in": "r²SCAN+U (U = 1 eV on Cr)", "starting_structure": "a calculated one, made by putting other elements into a structure from the Materials Project or the Crystallography Open Database and relaxing it with the learned potential PET-OMat"}, "ground_state": {"method": "r²SCAN+U", "program": "dft", "energy_above_hull_meV_per_atom": 7, "band_gap_eV": 0.54, "magnetic_order": "ferromagnetic"}, "notes_on_the_results": {"notes": ["With 2% less and more volume (steps of 0.02 in ln V), and the shape and atoms relaxed, in the same magnetic order, the pressure changes by +1.66 and −1.49 GPa, which is a bulk modulus of 78.7 GPa. Each 1% of volume changes a by 0.36%, b by 0.40% and c by 0.25%, and the angles too.", "The r²SCAN+U gap changes by −8 meV when squeezed and by +7 meV when stretched, so dE/d ln V is 0.36 eV and dE/dP is −4.5 meV per GPa.", "The least direct gap changes by −4 meV when squeezed and by +4 meV when stretched, so its dE/d ln V is 0.20 eV and its dE/dP is −2.5 meV per GPa.", "The integral of the spin density's size, which is 0.19 μB per atom, changes by −0.29% when squeezed and by +0.28% when stretched, so d ln m/d ln V is 0.14. The net moment doesn't change.", "A slope of under 1 eV in the volume is within the method's error, so even its sign is unsure.", "The remaining notes are on the crystal's structure and ground state.", "The crystal's relaxation began in space group R3m with 13 atoms in the primitive cell, and didn't keep that symmetry.", "In our tests on oxides of tetravalent or pentavalent Cr, so narrow a gap in r²SCAN with a U was typically a quarter of HSE06's. So it may be several times too narrow, though the only one that we could set against measurement was too wide."]}, "run_times": {"this_property": ["r²SCAN+U relaxation in a fixed cell, 9 runs (13 atoms, 245 k-points, spin-polarised): from 78 s (1 step) to 3.6 min (6 steps) on 16 vCPUs (AMD EPYC), summing to 24 min.", "r²SCAN+U single point with band energies, 3 runs (13 atoms, 245 k-points, bands at 101 k-points, spin-polarised): 52 to 59 s each on 16 vCPUs (AMD EPYC), summing to 2.7 min.", "Together these used 7.1 vCPU-hours."]}}